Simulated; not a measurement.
{"formula": "Ba2BiMnO6", "space_group": "Fm-3m", "property": "plasma frequency and Fermi velocity", "method": {"name": "r²SCAN+U (U = 1.7 eV on Mn)", "program": "The DFT code and BoltzTraP2 26.3.1", "known_error": "In our tests on 28 metals, its plasma frequencies missed the measured ones by 13% in the median and were mostly too high, most of all in the magnets Fe and FeSn, at 1.7 and 2.6 times the measured."}, "notes": ["BoltzTraP2 interpolated the bands from 213 irreducible k-points. The sums over the Fermi surface are at 300 K, without spin–orbit coupling, averaged over magnetic domains. The plasma frequency is Drude's, unscreened. All electrons are taken to have one mean free path λ, which isn't calculated. Correlations that make electrons heavier are left out.", "These figures depend on the U, and this method can leave a real Mott insulator metallic.", "These are the figures of the magnetic order that is given, and can change much with that order.", "The remaining notes are on the crystal's structure and ground state.", "r²SCAN+U can choose the wrong magnetic order, or give one to a crystal that really has none."], "caution": "The crystal's structure or ground state is in some doubt; see the notes after the results.", "values": {"plasma_frequency_eV": 2.14, "rms_fermi_velocity_1e5_m_per_s": 5.39, "resistivity_times_mean_free_path_1e-16_ohm_m2": 59.3}, "structure": {"cell": {"a": 8.247}, "sites": [["Ba", "8c", 0.25, 0.25, 0.25], ["Bi", "4a", 0, 0, 0], ["Mn", "4b", 0.5, 0.5, 0.5], ["O", "24e", 0.2608, 0, 0]], "relaxed_in": "r²SCAN+U (U = 1.7 eV on Mn)", "starting_structure": "a calculated one from the Alexandria database"}, "ground_state": {"method": "r²SCAN+U", "program": "dft", "energy_above_hull_meV_per_atom": 52, "magnetic_order": "antiferromagnetic"}, "notes_on_the_results": {"notes": ["On their own k-mesh, these sums have 0.084 states per eV and atom at the Fermi level.", "The remaining notes are on the crystal's structure and ground state.", "The crystal comes out as a metal with its U, which suits insulators: a U favours moments, and an order of charges or orbitals that would open a gap can be missed."]}, "run_times": {"this_property": ["r²SCAN+U single point with band energies, 5 runs (20 atoms, 392 k-points, spin-polarised): from 24 s (bands at 35 k-points) to 1.7 min (bands at 320 k-points) on 16 vCPUs (AMD EPYC), summing to 4.7 min.", "BoltzTraP2, band interpolation and Boltzmann transport, 3 runs (20 atoms, 4 bands): from 3 s (35 irreducible k-points) to 5 s (213 irreducible k-points) on 4 vCPUs (AMD EPYC), summing to 11 s.", "Together these used 76 vCPU-minutes."]}}